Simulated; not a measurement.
{"formula": "SnGe", "space_group": "P6_3mc", "property": "relaxed structure and formation energy", "method": {"name": "r²SCAN", "program": "dft", "known_error": "On alloys and other crystals with few anions or none in our tests, it missed measured formation enthalpies by 0.05 eV per atom and volumes by 1.5% on average. Its competing phases and elements may have used one too. Put on one zero, their energies agreed within 0.13 meV per atom in nine of ten, but about one magnetic run in fifty ended in another state."}, "notes": ["A learned potential took the relaxation's first steps, and DFT finished it. No distortion of lower symmetry was looked for, except any that an order of spins or orbitals brings, so the crystal may be unstable against one.", "The values with spin–orbit coupling rest on a further run, with no atom moved. All the others leave it out.", "The hull is built from a list of measured and predicted phases of these elements, in the same method. Most of those were relaxed by a learned potential and then loosely by DFT, which in a few left the potential's cell as it was.", "r²SCAN puts grey tin, the reference for Sn, about 0.1 eV per atom too far below white tin, the metal (against the real difference in Mehl et al., arXiv:2010.07168). So a metal's formation energy can be about 0.1 eV too high for each Sn atom, as our fit to measured intermetallics also finds, with a wide scatter. That changes its energy above the hull only where elemental Sn is a competing phase."], "caution": "Some of these results are doubtful; see the notes after them.", "structure": {"cell": {"a": 4.318, "c": 7.121}, "sites": [["Sn", "2b", "1/3", "2/3", 0], ["Ge", "2b", "1/3", "2/3", 0.3742]], "relaxed_in": "r²SCAN", "before_relaxation": {"source": "a calculated one from the Alexandria database", "space_group": "P6_3mc", "cell": {"a": 4.378, "c": 7.188}, "sites": [["Sn", "2b", "1/3", "2/3", 0], ["Ge", "2b", "1/3", "2/3", 0.375]]}}, "values": {"formation_energy_eV_per_atom": 0.046, "energy_above_hull_meV_per_atom": 46, "cohesive_energy_eV_per_atom": 3.52, "band_gap_eV": 0.0, "states_at_fermi_level_per_eV_per_atom": 0.01, "unenhanced_sommerfeld_coefficient_mJ_per_K2_per_mol_of_atoms": 0.02, "density_g_per_cm3": 5.53, "volume_Å3_per_atom": 28.74, "magnetic_order": "none", "formation_energy_with_spin_orbit_eV_per_atom": 0.047, "band_gap_with_spin_orbit_eV": 0.0, "states_at_fermi_level_with_spin_orbit_per_eV_per_atom": 0.01, "dimensions_of_bonding": 3, "is_polar": true, "nearest_neighbours_Å": {"Sn–Ge": 2.65}, "neighbours": {"Sn": "4 Ge (3 at 2.65 and 1 at 2.66 Å) [tetrahedron]", "Ge": "4 Sn (3 at 2.65 and 1 at 2.66 Å) [tetrahedron]"}, "lowest_mixture_of_other_formulas": [{"formula": "Ge", "share_of_atoms": 0.5}, {"formula": "Sn", "share_of_atoms": 0.5}], "energy_above_that_mixture_meV_per_atom": 46}, "notes_on_the_results": {"notes": ["The states at the Fermi level are averaged over about 0.1 eV. The mesh of k-points doesn't resolve so few, so they and the Sommerfeld coefficient are only rough.", "The formation energy is relative to grey Sn and diamond Ge.", "Another structure of this formula, one built by analogy with a form of GeSi, in space group F-43m, lies 16 meV per atom below the crystal. That structure has a formation energy of 0.030 eV per atom and 28.6 Å³ per atom, and is listed with 2 atoms in its primitive cell. On its own mesh of k-points, that structure's gap is zero in r²SCAN.", "The relaxed crystal is itself among the listed phases, one built by analogy.", "No moments survive from a start with parallel spins.", "It has no gap, as the valence and conduction bands overlap, by at least 0.03 eV.", "With spin–orbit coupling any gap is at most 0.05 eV.", "Its bands, in r²SCAN, touch or overlap only slightly, and that functional can close a real gap."]}, "run_times": {"relaxation_and_ground_state": ["The learned potential PET-MAD, first guess at the structure, which DFT may not use (4 atoms): 12 s on 4 vCPUs (AMD EPYC).", "r²SCAN single point, 3 runs (4 atoms): from 8 s (320 k-points, light settings) to 10 s (108 k-points, spin-polarised) on 4 vCPUs (AMD EPYC), summing to 27 s.", "r²SCAN relaxation, 2 runs (4 atoms): 12 s (196 k-points, 5 steps) and 13 s (486 k-points, 4 steps) on 4 vCPUs (AMD EPYC).", "r²SCAN relaxation (4 atoms, 2,560 k-points, 4 steps): 14 s on 16 vCPUs (AMD EPYC).", "r²SCAN single point with band energies, 3 runs (4 atoms, 486 k-points): from 9 s (bands at 6 k-points) to 21 s (bands at 156 k-points) on 4 vCPUs (AMD EPYC), summing to 41 s.", "r²SCAN single point with band energies (4 atoms, 486 k-points, bands at 503 k-points): 10 s on 16 vCPUs (AMD EPYC).", "r²SCAN single point with density of states (4 atoms, 1,352 k-points): 22 s on 4 vCPUs (AMD EPYC).", "r²SCAN+SOC single point with density of states (4 atoms, 1,352 k-points): 38 s on 16 vCPUs (AMD EPYC).", "r²SCAN+SOC single point with band energies (4 atoms, 1,352 k-points, bands at 12 k-points): 17 s on 16 vCPUs (AMD EPYC).", "Together these used 30 vCPU-minutes."]}}